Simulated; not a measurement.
{"formula": "WOF3", "space_group": "P2_12_12_1", "property": "electric field gradients and quadrupole couplings", "method": {"name": "r²SCAN+U (U = 3 eV on W)", "program": "dft", "known_error": "In our tests on 74 crystals, none a known magnet or with a U, 83 quadrupole couplings lay typically 10% from the measured ones, but small ones can be far off, and in four salts with nearly degenerate d orbitals Fe's Mössbauer splittings were mostly 1.6 to 3 times too large."}, "notes": ["The gradients are for atoms at rest. Vzz is the tensor's principal value of largest size. A coupling is the size of eQVzz/h, for the isotope's tabulated quadrupole moment Q (Stone, IAEA, INDC(NDS)-0833, 2021). A site's number counts its element's sites in the structure's order.", "Spin–orbit coupling is left out, which can move the gradients at and beside W. In our tests it moved some heavy elements' by next to nothing, and Bi's in Bi₂Se₃ by over half.", "We haven't compared a gradient at W with measurement, so the known error doesn't cover it.", "The gradients are those of the magnetic state, whose order, uneven filling of the orbitals or slight distortion can give a site a gradient or an asymmetry that the structure's symmetry forbids. Where it makes a site's atoms differ, the largest is given. An NQR line leaves out the hyperfine field of that order, which would split it.", "The remaining notes are on the crystal's structure and ground state.", "The gap in r²SCAN+U may be too narrow, but a U on Mo or W can also open a gap in a crystal that is really a metal.", "The magnetic orders were compared without spin–orbit coupling, which is strong on W, and can change which is lowest.", "r²SCAN+U can choose the wrong magnetic order, or give one to a crystal that really has none.", "A U can give moments to a compound with one d electron that really has none, as it does the metal SrVO₃, and VO₂, whose ions really pair."], "caution": "The crystal's structure or ground state is in some doubt; see the notes after the results.", "structure": {"cell": {"a": 5.103, "b": 5.555, "c": 9.226}, "sites": [["W", "4a", 0.1521, 0.1272, 0.1424], ["O", "4a", 0.0152, 0.3785, 0.2418], ["F", "4a", 0.0286, 0.8982, 0.7407], ["F", "4a", 0.1712, 0.6448, 0.4978], ["F", "4a", 0.2394, 0.1052, 0.5097]], "relaxed_in": "r²SCAN+U (U = 3 eV on W)", "starting_structure": "a calculated one from the Materials Project"}, "values": {"sites": {"W": {"Vzz_1e21_V_per_m2": -24.3, "asymmetry": 0.13}, "O": {"Vzz_1e21_V_per_m2": 3.4, "asymmetry": 0.24, "Vzz_axis": "at 16° to its shortest bond (to W)", "isotope": "17O", "quadrupole_coupling_size_MHz": 2.1, "highest_NQR_line_MHz": 0.624}, "F1": {"Vzz_1e21_V_per_m2": 10.8, "asymmetry": 0.41}, "F2": {"Vzz_1e21_V_per_m2": 13.1, "asymmetry": 0.28}, "F3": {"Vzz_1e21_V_per_m2": 5.03, "asymmetry": 0.39}}}, "ground_state": {"method": "r²SCAN+U", "program": "dft", "energy_above_hull_meV_per_atom": 0, "magnetic_order": "antiferromagnetic"}, "notes_on_the_results": {"notes": ["By Löwdin's projections, O's p orbital along the axis of Vzz holds 1.57 electrons, and the two across it 1.64 each on average. These counts move charge from anions to cations, so they compare only between sites with like neighbours, and to about 0.03 electron. In our tests an imbalance of under 0.2 electron followed the gradient poorly.", "The remaining notes are on the crystal's structure and ground state.", "The electrons with a U may settle in several states, and this is the lowest that a search found in this cell."]}, "run_times": {"this_property": ["r²SCAN+U single point with electric field gradients (20 atoms, 168 k-points, spin-polarised): 58 s on 16 vCPUs (AMD EPYC).", "r²SCAN+U single point (20 atoms, 168 k-points, spin-polarised): 71 s on 16 vCPUs (AMD EPYC).", "Together these used 34 vCPU-minutes."]}}